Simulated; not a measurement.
{"formula": "HfTe5", "space_group": "Cm", "property": "electric field gradients and quadrupole couplings", "method": {"name": "r²SCAN+rVV10", "program": "dft", "known_error": "In our tests on 74 crystals, 83 quadrupole couplings of various elements lay typically 10% from the measured ones, and within 25% four times in five, though small ones can be far off."}, "notes": ["The gradients are for atoms at rest. Vzz is the tensor's principal value of largest size. A coupling is the size of eQVzz/h, for the isotope's tabulated quadrupole moment Q (Stone, IAEA, INDC(NDS)-0833, 2021). A site's number counts its element's sites in the structure's order.", "Spin–orbit coupling is left out, which can move the gradients at and beside Hf and Te. In our tests it moved some heavy elements' by next to nothing, and Bi's in Bi₂Se₃ by over half.", "The remaining notes are on the crystal's structure and ground state.", "With spin–orbit coupling a gap in r²SCAN+rVV10 is usually too narrow, so it needn't be nearer the real one than the gap without."], "caution": "The crystal's structure or ground state is in some doubt; see the notes after the results.", "structure": {"cell": {"a": 13.874, "b": 3.976, "c": 8.917, "beta": 127.69}, "sites": [["Hf", "2a", 0, 0, 0], ["Te", "2a", 0.0571, 0, 0.7318], ["Te", "2a", 0.3647, 0, 0.6854], ["Te", "2a", 0.5145, 0, 0.259], ["Te", "2a", 0.695, 0, 0.1925], ["Te", "2a", 0.7539, 0, 0.9136]], "relaxed_in": "r²SCAN+rVV10", "starting_structure": "a calculated one from the Alexandria database"}, "values": {"sites": {"Hf": {"Vzz_1e21_V_per_m2": -6.91, "asymmetry": 0.69, "Vzz_axis": "towards a neighbouring Te", "isotope": "177Hf", "quadrupole_coupling_size_MHz": 563, "highest_NQR_line_MHz": 115}, "Te1": {"Vzz_1e21_V_per_m2": -74.1, "asymmetry": 0.16}, "Te2": {"Vzz_1e21_V_per_m2": -24.5, "asymmetry": 0.59}, "Te3": {"Vzz_1e21_V_per_m2": 31.1, "asymmetry": 0.08}, "Te4": {"Vzz_1e21_V_per_m2": 73.5, "asymmetry": 0.1}, "Te5": {"Vzz_1e21_V_per_m2": -22.2, "asymmetry": 0.12}}}, "ground_state": {"method": "r²SCAN+rVV10", "program": "dft", "energy_above_hull_meV_per_atom": 40, "magnetic_order": "none"}, "notes_on_the_results": {"notes": ["The remaining notes are on the crystal's structure and ground state.", "The crystal lies 40 meV per atom above another structure of this formula, a measured one (COD 1527386) in space group Cmcm.", "In r²SCAN+rVV10, a gap as narrow as this crystal's is often half the real one, or less."]}, "run_times": {"this_property": ["r²SCAN+rVV10 single point with electric field gradients (6 atoms, 225 k-points): 33 s on 4 vCPUs (AMD EPYC)."]}}